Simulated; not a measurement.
{"material": "amorphous MgSiO₃ on GaN", "family": "amorphous insulators on GaN and silicon carbide", "design": {"channel": "GaN", "host": "Si", "guest": "Mg", "share": 0.5, "nitrogen": 0}, "what": "one cell of amorphous MgSiO₃", "formula": "Mg24O72Si24", "method": "Quenched from the melt with the learned potential PET-MAD, which also gave the vibrations, and relaxed with its cell in r²SCAN (our DFT code). The gap with vibrations is from one snapshot, so its difference from the gap at rest is noisy. A gap is at Γ. It passes over one filled level for every 20 anions, and up to as many empty ones that are spread over fewer than ten atoms. The optical permittivity is from r²SCAN in VASP.", "check_against_measurements": {"summary": "Barriers for holes were compared with 18 photoemission values from three groups, mostly of simple oxides on GaN. A change of insulator within one group's values was 0.63 eV off, against 1.03 eV for predicting no change, but among the metal oxides alone it was hardly better than predicting no change. Barriers for electrons failed the same check (1.6 eV off, no better than no change), and oxynitrides, the interface's own dipole and the other properties are unchecked.", "properties": {"barrier for holes": {"bar": "missed, with an error in a change of 0.63 eV, where 0.5 was allowed and predicting no change gives 1.03", "least_change_taken_as_resolved": "0.65 eV"}}, "failed": {"barrier for electrons": "an error in a change of 1.63 eV, against a bar of 0.50 and 1.60 for predicting no change"}}, "known_limit": "Against 12 measured cases on GaN and SiC, ten of this method's conduction edges were within about 0.8 eV, as often high as low. MgO's was about 3 eV too low, and that of an oxide of Al and Ti 1.5 eV too high. So a change in the barrier for electrons between insulators was no better than predicting none.", "caveats": ["By our own rule, a cell is partly crystallised if its cations' strongest Bragg peak is over half a perfect crystal's. Glassy ones have 0.15 to 0.4 of it, and some lie between.", "The hybrid's gaps of these glasses can miss those of real films by about 2 eV either way. Silica's is 9.9 eV against a measured 8.9 (Afanas'ev and Stesmans, 2000), and MgO's barriers on GaN are 2.3 eV for holes and 0.1 for electrons, against a measured 1.2 and 2.8 (Supardan and colleagues, 2019)."], "quench_ps": 14.4, "partly_crystallised": false, "density_g_cm3": 2.647, "optical_permittivity_zz": 2.421, "gap_ev": {"r2scan": 4.739, "hse06": 5.852, "dielectric_dependent_pbe0": 8.247, "dielectric_dependent_pbe0_with_vibrations": 7.995}, "cations": {"Mg": {"anions_around": 4.625, "median_bond_angstrom": 2.018}, "Si": {"anions_around": 4.0, "median_bond_angstrom": 1.628}}, "largest_force_left_ev_angstrom": 0.019, "structure_from_learned_potential": {"lattice_angstrom": [[11.466, 0.0, 0.0], [0.0, 11.466, 0.0], [0.0, 0.0, 11.466]], "sites_fractional": [["O", 0.5264, 0.0124, 0.5556], ["Mg", 0.0626, 0.7851, 0.6569], ["O", 0.4862, 0.0022, 0.9637], ["O", 0.9605, 0.5066, 0.9551], ["Mg", 0.0434, 0.6841, 0.3364], ["O", 0.3503, 0.3113, 0.9248], ["Mg", 0.6895, 0.4648, 0.0623], ["Si", 0.4028, 0.5225, 0.395], ["O", 0.4452, 0.2274, 0.4958], ["Mg", 0.1675, 0.1059, 0.6815], ["O", 0.7457, 0.8702, 0.2825], ["O", 0.1207, 0.946, 0.5941], ["O", 0.3057, 0.8482, 0.4786], ["Si", 0.2287, 0.6551, 0.1381], ["O", 0.5591, 0.7913, 0.3968], ["O", 0.341, 0.4218, 0.6731], ["O", 0.9037, 0.726, 0.9272], ["O", 0.6587, 0.1095, 0.0951], ["Si", 0.1801, 0.8237, 0.9376], ["Si", 0.5981, 0.7863, 0.7261], ["O", 0.1546, 0.3753, 0.7975], ["O", 0.0062, 0.1522, 0.6867], ["O", 0.9575, 0.8301, 0.3077], ["O", 0.4939, 0.8711, 0.7786], ["O", 0.0758, 0.0699, 0.185], ["Mg", 0.6147, 0.6291, 0.4605], ["Si", 0.6034, 0.8461, 0.2779], ["O", 0.1377, 0.4874, 0.5853], ["Mg", 0.6179, 0.0562, 0.7128], ["Mg", 0.0071, 0.2452, 0.5424], ["O", 0.6321, 0.3472, 0.6842], ["Si", 0.4408, 0.8702, 0.9143], ["O", 0.8085, 0.0548, 0.6902], ["Mg", 0.771, 0.3551, 0.5869], ["Si", 0.8133, 0.1586, 0.367], ["O", 0.6797, 0.1194, 0.3369], ["O", 0.017, 0.3786, 0.1978], ["Mg", 0.462, 0.4408, 0.9433], ["O", 0.8521, 0.2516, 0.8262], ["Si", 0.8567, 0.9035, 0.371], ["O", 0.7721, 0.4983, 0.7865], ["O", 0.5096, 0.5676, 0.3069], ["O", 0.0562, 0.2073, 0.389], ["Si", 0.8155, 0.918, 0.6431], ["O", 0.6292, 0.3727, 0.9229], ["Si", 0.2144, 0.2795, 0.8897], ["O", 0.6791, 0.7173, 0.8128], ["Mg", 0.8402, 0.6668, 0.7751], ["O", 0.4817, 0.5078, 0.5124], ["Mg", 0.4048, 0.1464, 0.8725], ["Si", 0.5922, 0.104, 0.2262], ["O", 0.3339, 0.4124, 0.3464], ["O", 0.3673, 0.6726, 0.1652], ["O", 0.7686, 0.6521, 0.3565], ["O", 0.2387, 0.2151, 0.2626], ["Si", 0.2179, 0.9619, 0.4961], ["Mg", 0.9608, 0.8794, 0.8869], ["O", 0.3028, 0.8918, 0.9126], ["O", 0.6999, 0.9006, 0.9968], ["O", 0.1632, 0.741, 0.2283], ["O", 0.2957, 0.6874, 0.6386], ["O", 0.9663, 0.6249, 0.6651], ["Mg", 0.8084, 0.7155, 0.2075], ["Si", 0.2528, 0.7117, 0.51], ["O", 0.8573, 0.2191, 0.2492], ["O", 0.4625, 0.1518, 0.7126], ["O", 0.8871, 0.0382, 0.3707], ["Si", 0.906, 0.6214, 0.0203], ["Si", 0.1313, 0.1315, 0.3009], ["O", 0.7625, 0.6172, 0.0558], ["Mg", 0.7386, 0.2392, 0.9587], ["Mg", 0.4217, 0.5809, 0.6689], ["Mg", 0.4755, 0.855, 0.5245], ["O", 0.5446, 0.7147, 0.6171], ["O", 0.9005, 0.8423, 0.7217], ["O", 0.5955, 0.7366, 0.1808], ["O", 0.4881, 0.7579, 0.9746], ["O", 0.949, 0.0525, 0.8903], ["O", 0.1215, 0.2727, 0.9953], ["O", 0.4948, 0.1988, 0.2237], ["Mg", 0.387, 0.2493, 0.3351], ["Si", 0.4337, 0.1144, 0.5775], ["O", 0.81, 0.3475, 0.0772], ["Mg", 0.4801, 0.3539, 0.6037], ["Si", 0.6436, 0.4389, 0.793], ["O", 0.9377, 0.3981, 0.6257], ["O", 0.5238, 0.5167, 0.7965], ["O", 0.1974, 0.5166, 0.1445], ["Si", 0.9054, 0.1288, 0.7784], ["O", 0.8275, 0.2321, 0.4851], ["O", 0.1805, 0.263, 0.5996], ["O", 0.1098, 0.813, 0.8187], ["O", 0.6785, 0.8907, 0.6697], ["O", 0.9586, 0.5409, 0.4388], ["O", 0.3114, 0.6287, 0.4115], ["O", 0.7332, 0.493, 0.4985], ["O", 0.5447, 0.9663, 0.2347], ["Mg", 0.0902, 0.8967, 0.2013], ["Mg", 0.1811, 0.3788, 0.2643], ["Mg", 0.9234, 0.4095, 0.8102], ["Si", 0.9997, 0.5196, 0.5804], ["O", 0.9563, 0.6479, 0.1494], ["O", 0.8116, 0.4418, 0.2818], ["O", 0.1805, 0.0065, 0.3671], ["O", 0.2059, 0.7006, 0.004], ["O", 0.2303, 0.1455, 0.8401], ["O", 0.6605, 0.1041, 0.8754], ["O", 0.3018, 0.0591, 0.5637], ["Mg", 0.0757, 0.0941, 0.0145], ["Mg", 0.6562, 0.7386, 0.9821], ["O", 0.8325, 0.8778, 0.5085], ["O", 0.1142, 0.721, 0.4924], ["Mg", 0.0785, 0.4328, 0.0508], ["Si", 0.2075, 0.3852, 0.6591], ["Si", 0.8814, 0.3465, 0.1999], ["Si", 0.8188, 0.5276, 0.3938], ["Si", 0.6326, 0.0195, 0.985], ["Si", 0.4971, 0.6268, 0.1755], ["O", 0.0977, 0.908, 0.0207], ["O", 0.531, 0.5285, 0.0806]]}, "structure_after_r2scan": {"lattice_angstrom": [[11.769, -0.067, -0.294], [-0.067, 11.483, -0.257], [-0.294, -0.257, 11.198]], "sites_fractional": [["O", 0.5127, 0.0112, 0.553], ["Mg", 0.0522, 0.7868, 0.6448], ["O", 0.4875, 0.999, 0.9635], ["O", 0.957, 0.5108, 0.9539], ["Mg", 0.0481, 0.6864, 0.3178], ["O", 0.3611, 0.3064, 0.9379], ["Mg", 0.6974, 0.4654, 0.072], ["Si", 0.4034, 0.5209, 0.3902], ["O", 0.4305, 0.2231, 0.5006], ["Mg", 0.1626, 0.1079, 0.6823], ["O", 0.7475, 0.8666, 0.2816], ["O", 0.1164, 0.9423, 0.5859], ["O", 0.2992, 0.8449, 0.4753], ["Si", 0.2327, 0.6594, 0.1306], ["O", 0.567, 0.7948, 0.3981], ["O", 0.3394, 0.4271, 0.6771], ["O", 0.9115, 0.7323, 0.9378], ["O", 0.6514, 0.1132, 0.1015], ["Si", 0.1889, 0.8256, 0.9277], ["Si", 0.6043, 0.7876, 0.7199], ["O", 0.1719, 0.3816, 0.8171], ["O", 0.0052, 0.1498, 0.6917], ["O", 0.959, 0.8348, 0.305], ["O", 0.5051, 0.8751, 0.7715], ["O", 0.0629, 0.0709, 0.1833], ["Mg", 0.617, 0.6286, 0.4592], ["Si", 0.6084, 0.8458, 0.2785], ["O", 0.132, 0.4902, 0.6051], ["Mg", 0.6115, 0.0516, 0.7104], ["Mg", 0.0025, 0.2487, 0.5524], ["O", 0.6294, 0.3431, 0.6775], ["Si", 0.4442, 0.867, 0.9032], ["O", 0.8074, 0.0541, 0.691], ["Mg", 0.767, 0.3606, 0.5878], ["Si", 0.8122, 0.1652, 0.3667], ["O", 0.6774, 0.1347, 0.3406], ["O", 0.0177, 0.3809, 0.199], ["Mg", 0.4696, 0.4371, 0.9377], ["O", 0.8508, 0.2492, 0.8264], ["Si", 0.861, 0.907, 0.3689], ["O", 0.7677, 0.4998, 0.783], ["O", 0.5077, 0.5716, 0.3096], ["O", 0.051, 0.1939, 0.4026], ["Si", 0.8137, 0.9176, 0.6428], ["O", 0.6339, 0.3726, 0.9202], ["Si", 0.2253, 0.2812, 0.9044], ["O", 0.6857, 0.723, 0.8101], ["Mg", 0.8421, 0.6724, 0.7767], ["O", 0.4784, 0.502, 0.5124], ["Mg", 0.4016, 0.139, 0.881], ["Si", 0.5864, 0.1038, 0.2298], ["O", 0.3397, 0.4098, 0.3281], ["O", 0.3702, 0.6687, 0.1585], ["O", 0.7725, 0.6539, 0.3619], ["O", 0.2258, 0.2131, 0.2709], ["Si", 0.2132, 0.9573, 0.4933], ["Mg", 0.9715, 0.8813, 0.889], ["O", 0.3091, 0.8864, 0.8938], ["O", 0.6927, 0.8983, 0.0073], ["O", 0.1694, 0.7477, 0.2213], ["O", 0.3036, 0.6915, 0.6386], ["O", 0.9611, 0.6324, 0.664], ["Mg", 0.8123, 0.715, 0.2131], ["Si", 0.2523, 0.7083, 0.5081], ["O", 0.8562, 0.226, 0.2514], ["O", 0.4592, 0.1486, 0.7219], ["O", 0.8778, 0.0427, 0.3672], ["Si", 0.9063, 0.625, 0.0238], ["Si", 0.1223, 0.1297, 0.306], ["O", 0.7664, 0.6202, 0.0525], ["Mg", 0.7379, 0.2371, 0.9518], ["Mg", 0.4237, 0.5837, 0.6691], ["Mg", 0.4698, 0.85, 0.5182], ["O", 0.5436, 0.7102, 0.611], ["O", 0.8951, 0.8437, 0.7264], ["O", 0.5928, 0.7341, 0.1776], ["O", 0.4867, 0.7517, 0.9581], ["O", 0.954, 0.055, 0.8941], ["O", 0.1383, 0.2777, 0.0119], ["O", 0.4809, 0.1848, 0.2255], ["Mg", 0.3788, 0.2434, 0.3342], ["Si", 0.4237, 0.1123, 0.5822], ["O", 0.8173, 0.3467, 0.0681], ["Mg", 0.4729, 0.3561, 0.6058], ["Si", 0.6438, 0.4379, 0.7907], ["O", 0.9359, 0.4012, 0.639], ["O", 0.5286, 0.515, 0.7935], ["O", 0.1934, 0.5235, 0.1381], ["Si", 0.9073, 0.128, 0.7803], ["O", 0.8321, 0.2389, 0.4903], ["O", 0.1742, 0.2661, 0.6122], ["O", 0.1078, 0.8132, 0.8102], ["O", 0.6789, 0.8876, 0.6558], ["O", 0.9531, 0.5269, 0.4456], ["O", 0.3112, 0.6237, 0.4081], ["O", 0.7299, 0.4919, 0.4925], ["O", 0.5501, 0.964, 0.237], ["Mg", 0.097, 0.9023, 0.2], ["Mg", 0.1876, 0.3776, 0.2462], ["Mg", 0.9073, 0.4093, 0.8151], ["Si", 0.997, 0.5181, 0.5899], ["O", 0.9567, 0.6428, 0.1606], ["O", 0.8094, 0.4485, 0.2697], ["O", 0.1769, 0.0005, 0.36], ["O", 0.2118, 0.7036, 0.994], ["O", 0.2292, 0.1452, 0.8496], ["O", 0.6631, 0.094, 0.8774], ["O", 0.2933, 0.0578, 0.5689], ["Mg", 0.0856, 0.0989, 0.0151], ["Mg", 0.6508, 0.7357, 0.9822], ["O", 0.8428, 0.8798, 0.5075], ["O", 0.1163, 0.711, 0.4855], ["Mg", 0.0726, 0.435, 0.0472], ["Si", 0.2077, 0.39, 0.6734], ["Si", 0.8848, 0.3484, 0.198], ["Si", 0.8177, 0.5278, 0.3951], ["Si", 0.6312, 0.017, 0.989], ["Si", 0.4974, 0.6252, 0.1747], ["O", 0.1186, 0.9146, 0.0169], ["O", 0.5381, 0.5258, 0.081]]}, "run_times": ["r²SCAN and HSE06 on the channel's crystal in our DFT code (4 atoms): 11 s on 16 vCPUs (Intel Xeon).", "melt, quench and vibrations of the glass with PET-MAD, 6 runs (120 atoms): 3,242 to 4,259 s each on 4 vCPUs (AMD EPYC).", "r²SCAN relaxation of the glass in our DFT code, 6 runs (120 atoms): 161 to 710 s each on 16 vCPUs (Intel Xeon).", "levels of the glass in our DFT code, once with HSE06 and twice with dielectric-dependent PBE0, 6 runs (120 atoms): 285 to 844 s each on 16 vCPUs (AMD EPYC, Intel Xeon).", "melt and quench of the insulator on the channel with PET-MAD, 10 runs (307 atoms): 911 to 2,134 s each on 16 vCPUs (AMD EPYC, Intel Xeon).", "r²SCAN relaxation of the stack in our DFT code, 10 runs (397 atoms): 292 to 1,177 s each on 16 vCPUs (AMD EPYC, Intel Xeon)."]}